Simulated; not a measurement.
{"formula": "OsTe2", "space_group": "Pa-3", "property": "the band gap in LAK, TASK, mTASK or HLE17, semilocal stand-ins for a hybrid", "method": {"name": "a meta-GGA made for gaps, starting from the crystal as relaxed in r²SCAN", "program": "VASP 6.6.1", "settings": {"functional": "LAK"}, "run_in": "LAK", "in_general": "Each meta-GGA is self-consistent on the ground state's structure and magnetic order, without spin–orbit coupling. In our tests against measured gaps, mean errors for s–p semiconductors and wide-gap insulators were: TASK +0.1 and −0.5 eV, mTASK +0.4 and +0.5, LAK −0.2 and −2.4, HLE17 −0.3 and −1.7, and r²SCAN −0.6 and −2.5. All were low for oxides with empty d shells, and TASK averaged −0.7 in oxides and fluorides. VASP gives the levels, and our own scripts find the band edges. Any check in GPAW calls Libxc through a wrapper of our own for LAK and HLE17, and makes some of its PAW files afresh."}, "values": {"band_gap_in_LAK_in_eV": 0.19, "excess_of_the_least_direct_gap_over_the_band_gap_in_LAK_in_eV": 0.11}, "structure": {"cell": {"a": 6.441}, "sites": [["Os", "4a", 0, 0, 0], ["Te", "8c", 0.3729, 0.3729, 0.3729]], "relaxed_in": "r²SCAN", "starting_structure": "a measured one from the Crystallography Open Database"}, "notes_on_the_results": {"notes": ["Band gap in LAK, by VASP, on the structure that r²SCAN gave: 0.19 eV, indirect, from a point near k = (0.34, 0, 0) to Γ. The least direct gap is 0.30 eV, at Γ. Here k is in the reciprocal axes of the conventional cell.", "Band gap in r²SCAN itself, by our DFT code in the ground state: none, or under 0.05 eV, as the valence and conduction bands touch or nearly do. The valence bands' top is at a point near k = (0.36, 0, 0), and the conduction bands' bottom at Γ."]}, "run_times": {"this_calculation": ["VASP, LAK ground state and band-edge search (12 atoms, 5×5×5 k-mesh): 2.5 min on 16 vCPUs (Intel Xeon)."]}}